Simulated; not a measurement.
{"material": "RhO₂ on Si(110)", "family": "metallic compounds on silicon and germanium", "design": {"semiconductor": "Si", "face": "(110)", "contact": "RhO2"}, "name": "RhO₂ on Si(110)", "semiconductor": "Si", "semiconductor_face": "(110)", "contact": "RhO2", "contact_structure": "relaxed from COD 1538934", "contact_space_group": "P4_2/mnm", "spin": "none, so any magnetic order is left out", "terminating_element": null, "segregated_element": null, "method": "Periodic cells of alternating semiconductor and contact, each with two interfaces and its own orientation of the contact, which takes the strain. The learned potential PET-MAD chose each cell's endings and arrangement. Our DFT code then relaxed all but the semiconductor's middle in r²SCAN (PAW, 480 eV). A barrier joins r²SCAN's Fermi level to the bulk's HSE06 band edges through the electrostatic potential in that middle, with spin–orbit coupling in the valence edge. It and the interface energy are means of the cell's two interfaces. The interface energy is against the bulk semiconductor and the strained contact, whose strain energy is the learned potential's, at the chemical potentials given, which are in the middle of any range that is left free, and against the pure element for any added atoms. That with no reservoir has each cell at the potentials that favour it least, of those that the two crystals allow. A relaxation has settled once its forces are under 0.12 eV/Å and the next step promises under 0.03 eV, or once they are under 0.35 eV/Å and two steps have gained under 0.03 eV.", "check_against_measurements": {"summary": "This method failed its comparison with measurements on such contacts. Against published barriers of 12 compound contacts on Si and Ge, half of them sputtered nitrides and most with one reading, it was 0.30 eV off (root mean square). The difference between two contacts was 0.36 eV off, which is worse than the 0.26 eV of predicting none, and had the right sign in only 7 of 18 pairs that differ by 0.2 eV or more. Three of the nitrides, including the worst miss, had an amorphous layer at the interface, which the calculation lacks, but it fails without them too. SiGe and interface energies are unchecked. So these values are this method's, and aren't known to be a real contact's.", "properties": {}}, "notes": ["every interface is clean and at 0 K; the search lets the outer 3 to 4 Å of each crystal mix, which for a reactive metal can take up most or all of the contact, as that may be only 11 Å thick", "the search is short and can miss the lowest arrangement, and the barriers have no image lowering or band bending", "the k-mesh is shifted to leave out the zone's centre, so states at a band's very edge aren't sampled; a negative barrier means that the Fermi level lies in the band, and its size is rough", "VASP supplied the band edges' small steps from the k-mesh to the true extrema, and the spin–orbit shift"], "caution": "Some of these results are doubtful; see the notes after them.", "electron_barrier_eV": 0.68, "hole_barrier_eV": 0.44, "hse06_band_gap_eV": 1.12, "interface_energy_J_per_m2": -7.36, "interface_energy_with_no_reservoir_J_per_m2": -5.99, "values_are": "means over the cells", "cells_without_a_result": 0, "barrier_standard_error_eV": 0.14, "barrier_standard_error_is": "from the 0.14 eV by which such a contact's cells usually scatter", "chemical_potentials_against_the_elements_eV": {"Si": 0.0, "Rh": -1.43, "O": -0.71}, "cells": [{"contact_face": "(100)", "contact_strains_percent": [1.7, -1.0], "area_angstrom2": 41.8, "formula": "O40Rh15Si51", "electron_barrier_eV": 0.68, "hole_barrier_eV": 0.44, "interface_energy_J_per_m2": -7.36, "rough_electron_barriers_at_the_semiconductors_upper_and_lower_faces_from_the_field_in_its_middle_eV": [0.79, 0.57], "k_mesh": [6, 4, 1], "largest_force_eV_per_angstrom": 0.107, "relaxation_settled": true, "thickest_mixed_layer_angstrom": 3.8, "contact_atoms": 55, "contact_atoms_over_3.6_angstrom_from_the_semiconductors": 18, "structure_from_the_learned_potential": {"lattice_angstrom": [[0.0, 5.44, 0.0], [-7.693, 0.0, 0.0], [-0.064, 1.71, 38.118]], "species": ["O", "O", "O", "O", "O", "O", "Rh", "Rh", "Rh", "O", "Si", "O", "O", "Si", "O", "O", "O", "Si", "O", "O", "Si", "Si", "Si", "Si", "Si", "Si", "Si", "Si", "Si", "Si", "Si", "Si", "Si", "Si", "Si", "Si", "Si", "Si", "Si", "Si", "Si", "Si", "Si", "Si", "Si", "Si", "Si", "Si", "Si", "Si", "Si", "Si", "Si", "Si", "Si", "Si", "Si", "Si", "Si", "Si", "Si", "Si", "Si", "Si", "O", "O", "Si", "Si", "O", "O", "Si", "O", "O", "O", "O", "Rh", "Rh", "Si", "O", "O", "Rh", "O", "O", "O", "O", "Rh", "Rh", "Rh", "O", "O", "O", "O", "O", "O", "Rh", "Rh", "Rh", "O", "O", "O", "O", "O", "O", "Rh", "Rh", "Rh"], "cartesian_positions_angstrom": [[-2.251, 5.349, -15.88], [-7.326, 1.702, -15.834], [-4.802, 3.512, -15.834], [-4.797, 0.852, -14.97], [-2.299, 2.652, -14.9], [-7.468, 4.538, -14.648], [-2.925, 0.794, -14.329], [-5.467, 4.549, -14.331], [-0.314, 2.608, -14.272], [-3.662, 4.599, -13.434], [-2.778, 3.28, -13.418], [-1.08, 0.923, -13.315], [-6.217, 2.894, -13.38], [-0.163, 5.094, -12.852], [-6.168, 0.323, -12.823], [-1.317, 3.703, -12.815], [-3.736, 2.052, -12.789], [-5.414, 1.781, -12.556], [-7.747, 4.861, -11.214], [-5.568, 2.131, -10.991], [-0.058, 0.092, -9.714], [-1.908, 1.529, -9.722], [-5.723, 1.299, -9.564], [-3.692, 0.242, -9.214], [-0.022, 4.106, -7.785], [-1.903, 2.693, -7.697], [-5.792, 2.745, -7.701], [-3.823, 4.016, -7.63], [-5.778, 1.366, -5.782], [-1.908, 1.359, -5.76], [-3.841, 0.012, -5.761], [-0.001, -0.014, -5.807], [-3.846, 4.08, -3.846], [0.0, 4.08, -3.846], [-1.923, 2.72, -3.846], [-5.77, 2.72, -3.846], [-1.923, 1.36, -1.923], [-5.77, 1.36, -1.923], [0.0, 0.0, -1.923], [-3.846, 0.0, -1.923], [0.0, 4.08, 0.0], [-3.846, 4.08, 0.0], [-5.77, 2.72, 0.0], [-1.923, 2.72, 0.0], [-5.77, 1.36, 1.923], [-1.923, 1.36, 1.923], [-3.846, 0.0, 1.923], [0.0, 0.0, 1.923], [-3.846, 4.08, 3.846], [0.0, 4.08, 3.846], [-1.923, 2.72, 3.846], [-5.77, 2.72, 3.846], [-1.947, 1.374, 5.783], [-5.754, 1.339, 5.752], [-0.008, 0.022, 5.732], [-3.848, -0.029, 5.825], [-7.649, 4.062, 7.598], [-1.938, 2.766, 7.7], [-5.76, 2.655, 7.686], [-3.895, 4.084, 7.823], [-7.698, -0.029, 9.493], [-1.966, 1.257, 9.484], [-5.769, 1.423, 9.714], [-3.89, 5.388, 9.844], [-0.173, 4.248, 10.653], [-5.783, 2.642, 10.867], [-7.002, 3.353, 11.694], [-1.82, 1.853, 11.69], [-2.594, 3.206, 12.085], [-0.252, 2.053, 12.146], [-3.272, 4.676, 12.136], [-2.221, 0.475, 12.491], [-6.753, 4.159, 13.024], [-4.158, 4.581, 13.461], [-5.55, 1.276, 13.511], [-7.208, 2.049, 14.191], [-0.221, 5.021, 14.525], [-4.962, 0.143, 14.475], [-1.093, 3.128, 14.738], [-6.128, 4.802, 15.394], [-2.456, 2.218, 15.717], [-3.953, 0.835, 15.583], [-1.302, 0.355, 15.943], [-6.498, 2.001, 15.999], [-3.724, 3.673, 16.032], [-5.58, 3.522, 16.952], [-3.04, 5.22, 17.025], [-0.394, 1.742, 17.103], [-2.374, 1.623, 17.669], [-7.404, 3.451, 17.749], [-4.79, 5.078, 17.855], [-4.872, 2.447, 18.432], [-2.229, 4.262, 18.477], [-7.36, 0.658, 18.498], [-3.033, 2.633, 19.255], [-0.417, 4.417, 19.286], [-5.559, 0.774, 19.27], [-3.707, 0.908, 19.982], [-1.133, 2.67, 19.984], [-6.291, 4.531, 20.044], [-3.718, 3.633, 20.77], [-1.155, -0.01, 20.809], [-6.281, 1.796, 20.785], [-5.562, 3.515, 21.52], [-3.038, 5.37, 21.474], [-0.462, 1.733, 21.538]]}, "structure_relaxed_in_r2scan": {"lattice_angstrom": [[0.0, 5.44, 0.0], [-7.693, 0.0, 0.0], [-0.074, 1.705, 38.037]], "species": ["O", "O", "O", "O", "O", "O", "Rh", "Rh", "Rh", "O", "Si", "O", "O", "Si", "O", "O", "O", "Si", "O", "O", "Si", "Si", "Si", "Si", "Si", "Si", "Si", "Si", "Si", "Si", "Si", "Si", "Si", "Si", "Si", "Si", "Si", "Si", "Si", "Si", "Si", "Si", "Si", "Si", "Si", "Si", "Si", "Si", "Si", "Si", "Si", "Si", "Si", "Si", "Si", "Si", "Si", "Si", "Si", "Si", "Si", "Si", "Si", "Si", "O", "O", "Si", "Si", "O", "O", "Si", "O", "O", "O", "O", "Rh", "Rh", "Si", "O", "O", "Rh", "O", "O", "O", "O", "Rh", "Rh", "Rh", "O", "O", "O", "O", "O", "O", "Rh", "Rh", "Rh", "O", "O", "O", "O", "O", "O", "Rh", "Rh", "Rh"], "cartesian_positions_angstrom": [[-2.17, 5.273, -15.751], [-7.259, 1.661, -15.738], [-4.744, 3.464, -15.736], [-4.762, 0.839, -14.992], [-2.277, 2.666, -14.876], [-7.45, 4.557, -14.625], [-2.919, 0.818, -14.305], [-5.453, 4.57, -14.309], [-0.301, 2.631, -14.247], [-3.65, 4.624, -13.423], [-2.77, 3.301, -13.394], [-1.07, 0.954, -13.301], [-6.214, 2.922, -13.345], [-0.152, 5.131, -12.843], [-6.156, 0.366, -12.81], [-1.31, 3.746, -12.81], [-3.752, 2.089, -12.776], [-5.417, 1.819, -12.505], [-7.738, 4.902, -11.202], [-5.566, 2.147, -10.94], [-0.063, 0.113, -9.692], [-1.882, 1.629, -9.864], [-5.705, 1.306, -9.514], [-3.615, 0.321, -9.129], [-0.045, 4.105, -7.793], [-1.927, 2.661, -7.723], [-5.81, 2.761, -7.677], [-3.819, 4.013, -7.641], [-5.784, 1.365, -5.776], [-1.905, 1.362, -5.766], [-3.843, 0.022, -5.756], [-0.004, -0.023, -5.806], [-3.846, 4.08, -3.846], [0.0, 4.08, -3.846], [-1.923, 2.72, -3.846], [-5.77, 2.72, -3.846], [-1.923, 1.36, -1.923], [-5.77, 1.36, -1.923], [0.0, 0.0, -1.923], [-3.846, 0.0, -1.923], [0.0, 4.08, 0.0], [-3.846, 4.08, 0.0], [-5.77, 2.72, 0.0], [-1.923, 2.72, 0.0], [-5.77, 1.36, 1.923], [-1.923, 1.36, 1.923], [-3.846, 0.0, 1.923], [0.0, 0.0, 1.923], [-3.846, 4.08, 3.846], [0.0, 4.08, 3.846], [-1.923, 2.72, 3.846], [-5.77, 2.72, 3.846], [-1.939, 1.38, 5.79], [-5.747, 1.337, 5.744], [-0.001, 0.023, 5.732], [-3.841, -0.026, 5.827], [-7.629, 4.065, 7.6], [-1.926, 2.779, 7.7], [-5.745, 2.652, 7.674], [-3.889, 4.09, 7.824], [-7.68, -0.011, 9.488], [-1.955, 1.26, 9.472], [-5.771, 1.429, 9.703], [-3.888, 5.404, 9.85], [-0.176, 4.284, 10.665], [-5.781, 2.666, 10.831], [-6.993, 3.367, 11.671], [-1.81, 1.845, 11.679], [-2.603, 3.187, 12.082], [-0.243, 2.072, 12.129], [-3.263, 4.67, 12.135], [-2.186, 0.457, 12.487], [-6.721, 4.138, 13.022], [-4.157, 4.59, 13.456], [-5.556, 1.285, 13.494], [-7.2, 2.072, 14.186], [-0.22, 5.072, 14.454], [-4.97, 0.151, 14.465], [-1.065, 3.157, 14.75], [-6.139, 4.826, 15.39], [-2.476, 2.263, 15.656], [-3.974, 0.86, 15.566], [-1.311, 0.385, 15.878], [-6.489, 2.041, 15.983], [-3.749, 3.701, 16.027], [-5.576, 3.544, 16.945], [-3.04, 5.245, 16.992], [-0.416, 1.755, 17.062], [-2.351, 1.601, 17.68], [-7.353, 3.406, 17.805], [-4.756, 5.06, 17.891], [-4.815, 2.414, 18.348], [-2.192, 4.242, 18.398], [-7.315, 0.604, 18.379], [-3.015, 2.644, 19.221], [-0.42, 4.437, 19.249], [-5.559, 0.799, 19.23], [-3.753, 0.985, 20.009], [-1.163, 2.74, 19.997], [-6.337, 4.622, 20.075], [-3.741, 3.691, 20.682], [-1.187, 0.063, 20.7], [-6.322, 1.866, 20.673], [-5.55, 3.523, 21.467], [-3.031, 5.378, 21.429], [-0.448, 1.746, 21.492]]}}], "notes_on_the_results": {"notes": ["in its cell the two crystals have mixed, so the interface isn't abrupt: the barrier there is that of the mixed layer found, and not of the contact's own crystal and face, and the interface energy includes the heat of that reaction, as far as this thin cell and short search let it go", "the search could add or remove atoms at the chemical potentials given, as if from a reservoir, and the interface energy includes what that gained; had the two crystals been their only source, with pure elements left over, the same cells would give −5.99 J/m², or less if those elements reacted in turn"]}, "run_times": ["structure search with the learned potential PET-MAD, 2 runs (106 to 164 atoms): 861 to 923 s each on 16 vCPUs (AMD EPYC).", "r²SCAN relaxation in our DFT code (106 atoms): 173 s on 16 vCPUs (AMD EPYC).", "r²SCAN single point in our DFT code (106 atoms): 275 s on 16 vCPUs (AMD EPYC)."]}